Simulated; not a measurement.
{"formula": "Ag2V3SeS6", "space_group": "Amm2", "property": "Bader charges", "method": {"name": "r²SCAN, with Bader's analysis of the density", "program": "our DFT code", "known_error": "In our tests on over 100 crystals, our DFT code's and VASP's mean charges of an element differed by 0.01 e in the median, and by about 0.3 e at most, in perchlorates, where our DFT code's match a calculation with all the electrons."}, "notes": ["Sites are numbered by element in the order of the structure's list, and are given only where an element's atoms differ by 0.05 e or more.", "A Bader charge is not an oxidation state: in a salt it's usually smaller, and in an alloy it also counts how the atoms share the space.", "Our own script averages the atoms' charges, and gives any maximum of the density on a bond between two like atoms of a non-metal or metalloid to those atoms.", "Electrons between the atoms, as in an electride, count as an atom's unless the density has a maximum there."], "caution": "The crystal's structure or ground state is in some doubt; see the notes after the results.", "values": {"mean_charges_e": {"Ag": 0.41, "V": 1.46, "Se": -0.17, "S": -0.84}, "charges_of_unlike_sites_e": {"S1": -0.78, "S2": -0.87}, "mean_basin_volumes_Å3": {"Ag": 20.3, "V": 9.1, "Se": 25.2, "S": 19.8}}, "structure": {"cell": {"a": 7.806, "b": 9.693, "c": 5.603}, "sites": [["Ag", "4d", 0, 0.164, 0], ["V", "2b", 0.5, 0, 0.103], ["V", "4e", 0.5, 0.1714, 0.6058], ["Se", "2a", 0, 0, 0.4332], ["S", "4c", 0.3205, 0, 0.4378], ["S", "8f", 0.3137, 0.166, 0.9388]], "relaxed_in": "r²SCAN", "starting_structure": "a calculated one, made by putting other elements into a structure from the Materials Project or the Crystallography Open Database and relaxing it with the learned potential PET-OMat"}, "ground_state": {"method": "r²SCAN", "program": "our DFT code", "energy_above_hull_meV_per_atom": 4, "magnetic_order": "antiferromagnetic"}, "notes_on_the_results": {"notes": ["The remaining notes are on the crystal's structure and ground state.", "The crystal's relaxation began in space group P-62m with 12 atoms in the primitive cell, and didn't keep that symmetry.", "DFT often gives a metal weak moments that the real one lacks, so this one's may not be real.", "Against the structure on which the magnetic orders were first compared, the lowest one's relaxation strains the crystal by up to 1.5% and shifts atoms by up to 0.29 Å.", "The ground state's bands, in r²SCAN, touch or overlap only slightly, and that functional can close a real gap."]}, "run_times": {"this_property": ["Our DFT code, r²SCAN single point with Bader charges (24 atoms, 210 k-points, spin-polarised): 5.4 min on 16 vCPUs (AMD EPYC)."]}}